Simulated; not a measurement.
{"formula": "K2Cr2UTe6", "space_group": "C2/m", "property": "orbital make-up of the electronic states", "method": {"name": "r²SCAN+rVV10, with Löwdin's projections of the states", "program": "our DFT code", "known_error": "In our tests on 61 crystals, our DFT code and VASP agreed within 0.05 eV on a centre and 1 point on a share nine times in ten, but another choice of orbitals often changes a share by 10 to 60% of itself, and typically moves a centre by 0.1 eV, or by 0.3 for an early metal's d and 0.7 for a metal's p."}, "notes": ["Our DFT code projects the states on free atoms' orbitals, made orthogonal by Löwdin's method, and our own script averages over energy, so counts and shares are approximate.", "A shell's centre is the mean energy of the middle 80% of its filled states, over all its element's atoms, and its marks are the means around their 10% and 90% points. Its count includes its share of the bonds, so a formally empty shell has one too.", "Energies are from the valence-band top, and states are counted down to −12 eV, or −17 for K 3p, Cr 3d, U 6d, Te 5s and Te 5p. A shell may have gaps between its marks, so its centre is a mean and needn't be a level. Weight in a distant band can pull a mark far out, and the centre too.", "In reality the 5f states of U are much changed by spin–orbit coupling and by correlation, which are left out, so their figures are only a rough guide.", "The shares of the highest filled and the lowest empty state are means over any states that are degenerate with them. Those within 0.3 eV can differ, since a flatter band nearby can outweigh that state.", "The rest of the states lies in shells that aren't named, such as most elements' outer s, or in no orbital, as between the atoms. Most metals' empty p shells aren't projected on, so their neighbours' counts and shares take in part of that weight.", "The d shell of U is wide enough to take in part of the neighbours' states, so its weight in the filled states can be too high.", "These states are calculated without spin–orbit coupling, which would split Te 5p, and could mix or swap the make-up of the band edges.", "The remaining notes are on the crystal's structure and ground state.", "A partly filled 5f shell has several states in r²SCAN, and a calculation can end in one that is up to 0.1 eV per atom above the lowest, with another gap and another ranking of the magnetic orders.", "The ground state's moments on uranium are the spins alone, without the orbital moments that spin–orbit coupling brings. The real moments on uranium, and their order, may be quite different, or they may vanish.", "The ground state's two gaps alone don't show whether spin–orbit coupling has inverted the bands.", "r²SCAN+rVV10 can choose the wrong magnetic order, or give one to a crystal that really has none."], "caution": "The crystal's structure or ground state is in some doubt; see the notes after the results.", "values": {"filled_shells": {"K 3p": {"electrons_per_atom": 6.0, "centre_eV": -14.5, "lower_mark_eV": -14.6, "upper_mark_eV": -14.4}, "Cr 3d": {"electrons_per_atom": 4.8, "centre_eV": -2.1, "lower_mark_eV": -3.7, "upper_mark_eV": -1.2}, "U 6d": {"electrons_per_atom": 2.4, "centre_eV": null, "lower_mark_eV": null, "upper_mark_eV": -1.3}, "U 5f": {"electrons_per_atom": 3.0, "centre_eV": -0.55, "lower_mark_eV": -1.8, "upper_mark_eV": -0.2}, "Te 5s": {"electrons_per_atom": 1.8, "centre_eV": -10.72, "lower_mark_eV": -11.4, "upper_mark_eV": -9.1}, "Te 5p": {"electrons_per_atom": 4.6, "centre_eV": -2.31, "lower_mark_eV": -3.9, "upper_mark_eV": -0.9}}, "shares_within_0.3_eV_of_the_valence_band_top_percent": {"U 5f": 71, "Te 5p": 22, "Cr 3d": 4, "U 6d": 1, "the rest": 2}, "shares_within_0.3_eV_of_the_conduction_band_bottom_percent": {"U 5f": 51, "Cr 3d": 21, "Te 5p": 20, "U 6d": 2, "Te 5s": 2, "the rest": 3}, "shares_of_the_highest_filled_state_percent": {"Te 5p": 55, "U 5f": 35, "Cr 3d": 7, "Te 5s": 1, "the rest": 3}, "shares_of_the_lowest_empty_state_percent": {"U 5f": 48, "Cr 3d": 30, "Te 5p": 13, "U 6d": 3, "Te 5s": 3, "the rest": 3}, "other_spins_edge_below_the_valence_band_top_eV": 0.09, "other_spins_edge_above_the_conduction_band_bottom_eV": 1.19, "top_and_bottom_have_opposite_spins": false}, "structure": {"cell": {"a": 7.033, "b": 12.513, "c": 8.585, "beta": 104.83}, "sites": [["K", "4g", 0, 0.1568, 0], ["Cr", "4h", 0, 0.3337, 0.5], ["U", "2c", 0, 0, 0.5], ["Te", "4i", 0.3046, 0, 0.3044], ["Te", "8j", 0.2391, 0.1809, 0.6938]], "relaxed_in": "r²SCAN+rVV10", "starting_structure": "a calculated one from the Alexandria database"}, "ground_state": {"method": "r²SCAN+rVV10", "program": "our DFT code", "energy_above_hull_meV_per_atom": 32, "magnetic_order": "ferromagnetic", "kind_of_order_is_decided_in_this_method": false}, "notes_on_the_results": {"notes": ["Part of U 6d lies far down, among the s bands, which pull its lower mark down to −10.8 eV, and can pull its centre too, which comes out at −3.60 eV, so neither is given as a value.", "The highest energy at which K 3p holds most of the states is −14.43 eV, and the next band begins 2.40 eV above that.", "The remaining notes are on the crystal's structure and ground state.", "The magnetic order is undecided, since the lowest states are too close to rank with confidence.", "Calculated moments can open a gap as narrow as this crystal's in one that is really a metal, as r²SCAN's do in TaSe₂, though a real gap may also be wider."]}, "run_times": {"this_property": ["Our DFT code, r²SCAN+rVV10 single point with density of states (11 atoms, 144 k-points, 1,183-point k-mesh for the density of states, spin-polarised): 6.6 min on 16 vCPUs (Intel Xeon)."]}}